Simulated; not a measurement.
{"formula": "Cd5SeS4", "space_group": "R3m", "property": "point defect", "of": {"defect": "F on S's site", "site": ["S", "3a", 0, 0, 0.2461]}, "method": {"name": "r²SCAN+rVV10 supercell at one k-point, searched from several starting structures in PBEsol, corrected for its size, and set against HSE06's band edges", "program": "VASP 6.6.1, with our DFT code for the band edges and the permittivity, and pydefect 0.10.1 for the correction", "known_error": "Twenty donors' levels were 0.15 eV from measured ones on average, but the seven deeper than 0.1 eV were 0.4 off and the worst 1.4; formation energies were 0.5 eV off for Schottky and Frenkel pairs, nearly all in halides, and a like calculation of neutral oxygen vacancies was 0.8 eV off."}, "notes": ["The remaining notes are on the crystal's structure and ground state.", "The gap in r²SCAN+rVV10 is typically 20 to 30% too narrow, by our tests."], "caution": "Some of these results are doubtful; see the notes after them.", "structure": {"cell": {"a": 4.171, "c": 51.133}, "sites": [["Cd", "3a", 0, 0, 0], ["Cd", "3a", 0, 0, 0.1965], ["Cd", "3a", 0, 0, 0.3987], ["Cd", "3a", 0, 0, 0.5955], ["Cd", "3a", 0, 0, 0.7976], ["Se", "3a", 0, 0, 0.6471], ["S", "3a", 0, 0, 0.0494], ["S", "3a", 0, 0, 0.2461], ["S", "3a", 0, 0, 0.4483], ["S", "3a", 0, 0, 0.8472]], "relaxed_in": "r²SCAN+rVV10", "starting_structure": "a calculated one from the Alexandria database"}, "values": {"host_band_gap_eV": 1.71, "stable_charges": [1, -1], "further_charges_may_be_stable": true, "transition_levels": [{"charges": "+1/-1", "above_valence_band_eV": 1.65, "below_conduction_band_eV": 0.06}], "formation_energy_with_fermi_level_at_valence_band_top_eV": {"+1": -0.23, "-1": 3.08}, "formation_energy_with_fermi_level_in_mid_gap_eV": 0.63, "growth_for_these_energies": {"favours_the_defect": "most", "chemical_potentials_from_elements_at_0_K_eV": {"F": -3.79, "S": -1.57}, "in_equilibrium_with": ["the phases into which the crystal would decompose, in its place", "elemental Cd", "solid CdSe from the Materials Project", "solid CdF₂ from the Materials Project"]}}, "ground_state": {"method": "r²SCAN+rVV10", "program": "our DFT code", "energy_above_hull_meV_per_atom": 7, "magnetic_order": "none"}, "notes_on_the_results": {"notes": ["Charges from +1 to −1 were calculated, in a supercell of 70 atoms whose images lie 11.0 Å apart. There, at one k-point, VASP relaxed twelve defect structures with PBEsol, and then, with r²SCAN+rVV10, the best at each charge that the defect held. A relaxation stops, often at its first step in the second functional, once it is predicted to gain under 4 meV more in the first or 8 meV in the second, and that gain is counted. One that runs out of steps may have up to 50 meV left. The size correction (after Kumagai and Oba) uses a static permittivity of 9.1 to 9.2 by axis. Of three sites it is on the one that is lowest at a charge of +1, by 0.02 and 0.04 eV in PBEsol. Its other charges were started only there, and on another site its levels may differ. Of the four sites that S has, only three were calculated.", "Aligned by the mean electrostatic potential, HSE06's valence-band top lies 0.30 eV below r²SCAN+rVV10's, and its conduction-band bottom 0.26 eV above r²SCAN+rVV10's, whose gap is 1.15 eV with the supercell's settings. Unless it is said below, a deep level stays put while those edges move, so its depth changes by that edge's shift.", "The level (+1/−1) takes more than one electron at once, but there the charge 0 lies 0.04 eV higher by a hydrogen-like estimate, so near that a negative U isn't shown.", "At a charge of +1, it has 3 Cd at 2.37 Å, where S had 4 Cd at 2.54 Å, and lies 0.5 Å off the site. At a charge of −1, it has 3 Cd at 2.20 to 2.40 Å, where S had 4 Cd at 2.54 Å, and lies 1.3 Å off the site, and 2 Cd atoms have moved 0.7 Å towards the defect's site.", "These energies put the crystal 7 meV per atom above its competing phases, which is within the functional's error, so the chemical potentials are those at which those phases coexist.", "F₂ is taken as no richer than at 1000 K and 1 bar, and all else is at 0 K. With the Fermi level less than 0.23 eV above the valence-band top its energy is below zero, so it would form until it had pushed the Fermi level back.", "The level (+1/−1) lies so near the conduction-band bottom that the charge −1 may not be stable. Only the nearest neighbours are listed, so longer bonds may be left out."]}, "run_times": {"this_property": ["Our DFT code, r²SCAN single point, 2 runs (10 atoms): 5 s (49 k-points) and 12 s (196 k-points) on 4 vCPUs (Intel Xeon).", "Our DFT code, r²SCAN single point with band energies, 3 runs (10 atoms): from 11 s (100 k-points, bands at 4 k-points) to 26 s (49 k-points, bands at 3 k-points) on 4 vCPUs (Intel Xeon), summing to 53 s.", "Our DFT code, HSE06 single point (10 atoms, 100 k-points): 60 s on 16 vCPUs (Intel Xeon).", "Our DFT code, r²SCAN DFPT Γ-point phonons, permittivity and Born charges with their ground state (10 atoms, 121 k-points, 864-point k-mesh for the field's response in a reduced basis): 24 min on 16 vCPUs (Intel Xeon).", "pydefect, finite-size charge corrections, 17 runs: 2 to 5 s each on 4 vCPUs (Intel Xeon), summing to 44 s.", "Its runs, timed or not, include those on the perfect crystal, and any on an element, but not those behind its hull of competing phases."]}}